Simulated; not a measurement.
{"material": "amorphous Ta₄₃Y₃₅Hf₂₂ oxide", "family": "amorphous high-κ oxides", "design": {"base": "Ta", "second": "Hf", "second_percent": 22, "third": "Y", "third_percent": 35, "fourth": null, "fourth_percent": 0, "nitrogen": 0}, "nominal_atomic_percent": {"Hf": 7.24, "O": 67.11, "Ta": 14.14, "Y": 11.51}, "method": "The learned potential PET-MAD-S 1.6 cooled 6 melts of about 101 atoms (starting temperature 4400 to 4500 K) at 97 to 99 K/ps, with its pressure corrected to DFT's, to 45% of their starting temperature, and then to 300 K in a few ps. r²SCAN+rVV10 then relaxed each glass's atoms and volume at 0 K. Springs kept the hot anions from pairing. So fast a quench leaves more disorder than a real glass has, and the composition may really crystallise or unmix. VASP then calculated the cells in r²SCAN+rVV10 at one k-point, without spin. A cell counts as relaxed if no force is over 0.15 eV/Å. A learned potential proposes how the ions follow a strain or a field, and directions in which it slides are pinned. That can leave one cell's modulus a fifth too high. The moduli are Voigt's averages, an upper bound. Neighbours are counted within 1.32 times the cation's usual distance to its three nearest anions, and their means are over the cations. The mean bond length averages each kind of bond's median. The formation energy is from the elements' crystals and molecules, whose runs had their own cutoff and k-meshes, with no correction. The electrons' responses are plain r²SCAN's. The spectrum is of independent electrons on a finer mesh, with the empty bands raised by HSE06's shift. Tauc's line is fitted where α is 30,000 to 200,000 per cm, and no gap is given where it ends well below the cells' lowest transitions. The index is at 633 nm, from ε∞ in a finite field, with that spectrum's dispersion.", "check_against_measurements": {"summary": "Against measurements on dense films and bulk glasses of oxides and oxynitrides, this method's mean error, and its root-mean-square error in a change, were: density 1% low and 5% (45 cases); Young's modulus 18% low and 21% (29 cases); index 1% high and 3% (34 cases); dielectric constant κ 3% low and 37% (76 cases); Tauc gap 13% low and 23% (31 cases, and 1 with no value). Over amorphous materials of all sorts, they were 1% high and 2% for 50 bond lengths, and 1% high and 13% for 53 coordination numbers. No formation energy or thermal conductivity was compared.", "properties": {"density": {"bar": "met", "least_change_taken_as_resolved": "12%"}, "Young's modulus": {"bar": "missed, with an error in a change of 21% (23% among films), against a bar of 11% and 64% for predicting no change", "least_change_taken_as_resolved": "26%"}, "refractive index": {"bar": "missed, with an error in a change of 4.1% among films, against a bar of 3.5% and 19% for predicting no change", "least_change_taken_as_resolved": "7%"}, "dielectric constant κ": {"bar": "missed, with an error in a change of 37% (45% among films), against a bar of 15% and 90% for predicting no change", "least_change_taken_as_resolved": "57%"}, "Tauc gap": {"bar": "missed, with an error in a change of 23%, against a bar of 9% and 39% for predicting no change", "least_change_taken_as_resolved": "26%"}, "mean bond length": {"bar": "missed, with an error in a change of 2.7% among films, against a bar of 2% and 22% for predicting no change", "least_change_taken_as_resolved": "4%"}, "mean coordination number": {"bar": "missed, with an error in a change of 13% (15% among films), against a bar of 10% and 69% for predicting no change", "least_change_taken_as_resolved": "17%"}}}, "density_g_per_cm3": {"mean": 7.513, "standard_error": 0.075, "cells": 6}, "youngs_modulus_gpa": {"mean": 115.813, "standard_error": 6.057, "cells": 6}, "refractive_index": {"mean": 2.079, "standard_error": 0.013, "cells": 4}, "static_dielectric_constant": {"mean": 20.407, "standard_error": 0.534, "cells": 4}, "tauc_gap_ev": {"mean": 4.907, "standard_error": 0.048, "cells": 4}, "mean_coordination": {"mean": 6.315, "standard_error": 0.04, "cells": 6}, "mean_bond_length_angstrom": {"mean": 2.134, "standard_error": 0.004, "cells": 6}, "formation_energy_ev_per_atom": {"mean": -3.477, "standard_error": 0.007, "cells": 6}, "reuss_lower_bound_on_youngs_modulus_gpa": 100.4, "neighbours": {"Hf": {"O": {"number": 6.273, "median_distance_angstrom": 2.09}}, "O": {"Hf": {"number": 0.676, "median_distance_angstrom": 2.09}, "Ta": {"number": 1.228, "median_distance_angstrom": 1.972}, "Y": {"number": 1.191, "median_distance_angstrom": 2.326}}, "Ta": {"O": {"number": 5.826, "median_distance_angstrom": 1.972}}, "Y": {"O": {"number": 6.943, "median_distance_angstrom": 2.326}}}, "spectrum": {"note": "Near and below the gap it includes the defect states that so fast a quench leaves.", "photon_energy_ev": [3.9, 4.4, 4.9, 5.4, 5.9, 6.4, 6.9, 7.4, 7.9], "epsilon_2": [0.0, 0.0, 0.037, 0.425, 1.59, 3.178, 4.325, 4.753, 4.831]}, "notes_on_the_results": {"remarks": ["HSE06's highest filled and lowest empty levels at Γ, which may be a defect's, lie 4.60, 4.81, 4.64, 4.83 eV apart in the cells. It puts the six levels on each side of the gap 1.07 eV further apart, on average, than r²SCAN does.", "Tauc's line is fitted to the cells' mean r²SCAN spectrum of independent electrons, raised by that much, where α is 30,000 to 200,000 cm⁻¹. α first reaches 10,000 cm⁻¹ at 5.05 eV and 100,000 cm⁻¹ at 5.70 eV.", "The cells' own indices are 2.073, 2.117, 2.070, 2.056, and those cells' mean density is 7.520 g/cm³."]}, "run_times": ["melt and quench on the learned potential PET-MAD-S 1.6 (with VASP's single points, to correct its pressure), 6 runs (100 to 103 atoms): 3,856 to 8,103 s each on 4 vCPUs (AMD EPYC, Intel Xeon).", "r²SCAN+rVV10 relaxation in VASP, 6 runs (100 to 103 atoms): 503 to 2,068 s each on 16 vCPUs (AMD EPYC, Intel Xeon).", "r²SCAN response to a field in VASP, 4 runs (100 to 103 atoms): 1,007 to 2,556 s each on 16 vCPUs (AMD EPYC, Intel Xeon).", "r²SCAN+rVV10 force constants in VASP, 4 runs (100 to 103 atoms): 509 to 811 s each on 16 vCPUs (AMD EPYC, Intel Xeon).", "r²SCAN+rVV10 elastic constants in VASP, 6 runs (100 to 103 atoms): 824 to 1,375 s each on 16 vCPUs (AMD EPYC, Intel Xeon).", "HSE06 levels in VASP, 4 runs (100 to 103 atoms): 391 to 502 s each on 16 vCPUs (AMD EPYC, Intel Xeon).", "r²SCAN optical spectrum in VASP, 4 runs (100 to 103 atoms): 721 to 1,151 s each on 16 vCPUs (AMD EPYC, Intel Xeon)."]}